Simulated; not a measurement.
{"formula": "Mg3(BO3)2", "space_group": "Pnnm", "property": "the electronic and static permittivities, Born charges and optical vibrations at Γ", "method": {"name": "the dielectric response, starting from the crystal as relaxed in B3LYP", "program": "our DFT code", "run_in": "B3LYP", "as_run": ["Our DFT code calculated the response to a field and the vibrations at Γ by perturbation theory in B3LYP, for the relaxed crystal. The force constants come from a coarser k-mesh than usual, and are corrected by the change that r²SCAN shows between the two."], "by_quantity": ["birefringence: B3LYP, of the electrons alone, at long wavelengths; in size", "refractive index: B3LYP, of the electrons alone, at long wavelengths"], "in_general": "Perturbation theory gives the electronic permittivity and, except in most magnets, the Born charges. Where it can't take the ground state's functional, another stands in. Harmonic vibrations give the ions' part. Against measurements, r²SCAN's electronic permittivity was typically 5% off (HSE06's 2%), at worst 31% high or 66% low, and the top frequency 3%. Across 120 crystals, r²SCAN's static permittivity was typically 4% off below 20, and 21% above. Our DFT code gives the electrons' response and force constants. A repeat uses VASP. Our own scripts take slopes where runs give only forces or Berry phases, impose symmetry and sum rules, find the modes, and apply Gonze and Lee's formulas."}, "notes": ["Our DFT code calculated the response to a field and the vibrations at Γ by perturbation theory in B3LYP, for the relaxed crystal. The force constants come from a coarser k-mesh than usual, and are corrected by the change that r²SCAN shows between the two."], "structure": {"cell": {"a": 4.52, "b": 5.439, "c": 8.455}, "sites": [["Mg", "2a", 0, 0, 0], ["Mg", "4f", 0, 0.5, 0.1871], ["B", "4g", 0.4548, 0.2547, 0], ["O", "4g", 0.2513, 0.6813, 0], ["O", "8h", 0.2008, 0.7045, 0.3619]], "relaxed_in": "B3LYP", "starting_structure": "a measured one from the Crystallography Open Database"}, "values": {"electronic_permittivity": 2.68, "static_permittivity": 7.5, "refractive_index": 1.636, "birefringence": 0.025, "lowest_optical_vibration_at_Γ_in_cm⁻¹": 150, "highest_vibration_at_Γ_without_the_longitudinal_shift_in_cm⁻¹": 1326, "highest_vibration_at_Γ_with_the_longitudinal_shift_in_cm⁻¹": 1420}, "notes_on_the_results": {"notes": ["Electronic permittivity ε∞, with the ions held: 2.73 along a, 2.64 along b and 2.66 along c, with a mean of 2.68. Well below the gap and above the vibrations, the mean gives a refractive index of 1.636, and the birefringence is 0.025.", "Born charges in e, as means over directions: Mg1 +2.01 (principal values +1.62, +2.13 and +2.28), Mg2 +2.14, B +2.11 (principal values +1.30, +2.34 and +2.69), O1 −1.80 (principal values −2.47, −1.63 and −1.30), O2 −1.73 (principal values −2.26, −1.52 and −1.41).", "Static permittivity, with the ions free and the cell held: 7.71 along a, 7.44 along b and 7.38 along c, with a mean of 7.51. Of the 4.84 that the ions add to the mean, 1.00 comes from the vibration at 316 cm⁻¹ (kinetic energy 68% Mg and 25% O), 0.63 from that at 356 cm⁻¹ (55% O and 45% Mg) and 0.48 from that at 409 cm⁻¹ (61% Mg and 38% O). The lowest vibration that adds 0.1 or more is at 150 cm⁻¹ (61% O, 26% Mg and 13% B), and adds 0.10. The polar vibrations' mean frequency, weighted by what each adds and taken over inverse squares, is 330 cm⁻¹.", "Optical vibrations at Γ, without the longitudinal shift, run from 150 to 1326 cm⁻¹, and number 63. The lowest one's kinetic energy is 61% O, 26% Mg and 13% B, and the highest one's 70% B and 29% O. With the field that a long polar wave brings, the highest frequency in any direction is 1420 cm⁻¹."]}, "run_times": {"this_calculation": ["Our DFT code, B3LYP DFPT Γ-point phonons with their ground state (22 atoms, 16 k-points): 7.2 min on 16 vCPUs (AMD EPYC).", "Our DFT code, r²SCAN DFPT Γ-point phonons with their ground state, 2 runs (22 atoms): 17 s (16 k-points) and 49 s (48 k-points) on 16 vCPUs.", "Our DFT code, B3LYP single point (22 atoms, 18 k-points): 8 s on 16 vCPUs (AMD EPYC).", "Our DFT code, B3LYP DFPT permittivity and Born charges with their ground state (22 atoms, 18 k-points): 2.3 min on 16 vCPUs (AMD EPYC).", "Together these used 2.8 vCPU-hours."]}}